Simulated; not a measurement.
{"material": "amorphous Ga₂O₃", "defect": "holes trapped by the film itself, singly and as a closed-shell pair", "method": "These results are calculated by density functional theory, in the hybrid HSE06 unless a key names another functional. The film is modelled by 6 periodic cells, with no surface, which were chosen from 8 for a low energy and a wide gap. First the learned potential PET-MAD-S 1.6 quenched them from the melt at about 50 K/ps, with springs to keep hot anions from pairing. r²SCAN then aged each by keeping whichever of over 100 local disturbances lowered it, and r²SCAN+rVV10 relaxed it to zero stress. Plain r²SCAN then relaxed its atoms once more. Each site is one cell, with the deepest trap that was found in it at each charge. A pair can lie elsewhere than a single carrier, or switch several bonds, so U needn't be one trap's. Our plane-wave PAW DFT code relaxed each charge at fixed volume and spin, first in r²SCAN (500 eV) from distorted starts and from the neighbouring charges' structures, and then in HSE06 (450 eV) from the best of those, at the k-point (¼, ¼, ¼), with Γ too for the band edges. Spin–orbit coupling and zero-point motion are left out. Charged cells have Kumagai and Oba's correction, and vertical levels that of Gake et al., both in our own code, with the film's dielectric constants from perturbation theory in r²SCAN, at Γ in one to three of its cells.", "known_error": "In our tests, mostly on vacancies, H and main-group guests in oxides and nitrides, a site's thermodynamic level in HSE06 moved by 0.05 eV in VASP at the same structures (root mean square), by 0.2 in a cell four times as large, and by 0.2 with 60% more starts, which moved a mean of six sites by 0.1. Most hardly moved, and a few by 1 eV or more. Those starts moved HSE06's vertical levels by 0.4 eV, and formation energies in both HSE06 and r²SCAN by 0.2, apart from two sites in Si₃N₄. Where we compared them, HSE06's gaps of such cells lay from about 1.5 eV under measured ones (SiO₂ and AlN) to about 1 over (Nb₂O₅), so whether a level near an edge is in a real film's gap isn't settled.", "check_against_measurements": "In HSE06, eleven vertical levels in amorphous oxides were 0.9 eV from measured absorption, photoemission and detrapping energies (root mean square), which misses our bar of 0.6, though an absorption also has the attraction that these leave out. The error in a change was 1.2 eV, against 2.1 for predicting none. HSE06's thermodynamic levels in two silicate glasses failed against redox potentials in melts: under 80% of pairs were in order, and changes were worse than predicting none. A melt compensates each charge and these cells don't, and the errors follow the defect's charge, by about 1 eV for each unit.", "definitions": "A level is the Fermi level at which two relaxed charges are equal in energy, whatever barrier lies between them. A vertical level keeps the atoms of its first charge, and has no attraction between electron and hole. Each method's edges are its own highest filled and lowest empty levels of the same cell with nothing added. They can be tail states, and they and the film's own traps can lie on the miscoordinated atoms that a fast quench leaves. U is the level at which a charge gains an electron less that at which it loses one. A carrier counts as spread if under about half of it lies in a sphere of 15 atoms' volume. So small a cell can't hold a shallow, hydrogen-like state. A state with no unpaired electron is spin-restricted. Each method has its own state of each charge, which is the lowest that it found, except that one with a spread carrier has to be 0.7 eV lower to count. Charges that weren't tried can be lower, as the film itself can trap further carriers. A bond is any contact within 0.45 Å of the covalent radii's sum that no third atom bridges at over 80°. An atom's spin or share is that in its Voronoi cell.", "charges_tried": ["+2", "+1", "0"], "site": "2 of 6", "the_host_cells_atoms_by_number_of_bonds_in_r2scan": {"Ga": {"4": 19, "5": 19, "6": 4}, "O": {"2": 2, "3": 53, "4": 8}}, "structure_before_relaxing_made_from_the_r2scan_host": {"lattice_angstrom": [[10.772, 0.074, 0.26], [0.074, 10.744, 0.221], [0.26, 0.223, 10.659]], "positions_angstrom": {"Ga1": [8.66, 9.15, 8.93], "Ga2": [5.09, 0.14, 0.2], "Ga3": [2.61, 4.61, 4.23], "Ga4": [6.27, 3.37, 10.54], "Ga5": [1.39, 2.46, 10.1], "Ga6": [2.58, 6.67, 6.36], "Ga7": [7.23, 2.0, 4.93], "Ga8": [5.84, 1.56, 8.2], "Ga9": [10.03, 5.46, 1.34], "Ga10": [8.7, 2.37, 1.81], "Ga11": [0.92, 3.1, 2.36], "Ga12": [4.63, 1.23, 5.63], "Ga13": [4.9, 5.85, 9.79], "Ga14": [5.24, 5.26, 2.27], "Ga15": [0.95, 8.96, 5.02], "Ga16": [7.4, 4.46, 7.57], "Ga17": [3.65, 9.39, 5.98], "Ga18": [5.76, 6.94, 7.0], "Ga19": [5.61, 9.08, 8.8], "Ga20": [10.11, 10.98, 7.26], "Ga21": [9.74, 5.95, 9.29], "Ga22": [10.93, 10.79, 10.36], "Ga23": [0.41, 8.39, 1.91], "Ga24": [4.31, 2.28, 2.69], "Ga25": [1.49, 1.57, 4.85], "Ga26": [3.27, 7.55, 3.47], "Ga27": [2.95, 7.79, 0.25], "Ga28": [2.09, 5.26, 9.38], "Ga29": [6.81, 7.63, 3.38], "Ga30": [5.12, 10.07, 3.13], "Ga31": [4.14, 4.08, 7.22], "Ga32": [7.16, 9.95, 5.97], "Ga33": [2.99, 10.2, 9.19], "Ga34": [10.86, 6.23, 4.3], "Ga35": [8.72, 1.88, 9.46], "Ga36": [8.7, 7.21, 5.88], "Ga37": [10.79, 3.38, 7.6], "Ga38": [7.86, 4.56, 4.27], "Ga39": [0.92, 8.17, 8.23], "Ga40": [8.25, 9.91, 1.34], "Ga41": [9.87, 0.3, 3.76], "Ga42": [7.17, 7.0, 0.48], "O43": [4.91, 7.31, 8.68], "O44": [9.12, 5.75, 4.71], "O45": [6.49, 4.9, 9.56], "O46": [9.9, 7.72, 8.8], "O47": [0.0, 9.32, 3.41], "O48": [5.4, 2.18, 4.23], "O49": [10.19, 9.26, 0.9], "O50": [7.25, 8.33, 9.73], "O51": [1.88, 8.6, 6.65], "O52": [7.67, 6.41, 7.15], "O53": [7.63, 8.35, 4.84], "O54": [10.49, 6.78, 2.52], "O55": [9.76, 1.83, 7.86], "O56": [1.87, 6.68, 4.57], "O57": [4.22, 7.48, 5.95], "O58": [7.63, 2.39, 0.34], "O59": [6.4, 0.94, 6.41], "O60": [3.78, 5.7, 3.22], "O61": [2.92, 0.62, 5.48], "O62": [0.81, 2.96, 5.79], "O63": [2.79, 2.83, 3.59], "O64": [4.08, 10.0, 7.77], "O65": [4.41, 2.29, 7.21], "O66": [3.24, 6.23, 10.67], "O67": [2.99, 4.82, 6.01], "O68": [8.68, 9.83, 7.24], "O69": [0.93, 4.59, 3.46], "O70": [6.25, 10.74, 9.34], "O71": [5.49, 6.38, 0.83], "O72": [2.75, 9.14, 4.31], "O73": [7.65, 3.6, 5.84], "O74": [6.44, 10.37, 1.71], "O75": [6.34, 8.75, 7.12], "O76": [7.81, 8.09, 1.88], "O77": [0.24, 10.02, 8.37], "O78": [5.3, 10.18, 4.97], "O79": [8.8, 10.69, 10.13], "O80": [8.27, 0.46, 4.75], "O81": [1.9, 0.68, 9.81], "O82": [10.39, 1.86, 10.51], "O83": [0.31, 10.75, 5.48], "O84": [5.05, 8.21, 3.03], "O85": [5.1, 2.04, 10.06], "O86": [1.62, 6.39, 7.92], "O87": [5.66, 5.04, 6.9], "O88": [9.98, 3.72, 1.88], "O89": [4.32, 9.54, 10.5], "O90": [10.46, 7.62, 5.7], "O91": [0.43, 1.56, 3.26], "O92": [6.69, 5.75, 3.37], "O93": [9.4, 4.57, 8.15], "O94": [3.77, 4.57, 8.93], "O95": [4.09, 0.6, 1.95], "O96": [7.28, 2.7, 8.48], "O97": [0.46, 5.71, 10.17], "O98": [2.0, 8.68, 9.66], "O99": [8.96, 0.56, 2.13], "O100": [8.76, 5.98, 10.94], "O101": [7.85, 2.97, 3.35], "O102": [5.19, 3.55, 1.62], "O103": [2.24, 8.05, 1.91], "O104": [1.3, 3.58, 8.66], "O105": [1.89, 3.05, 0.83]}}, "gap_in_hse06_ev": 3.72, "gap_in_r2scan_ev": 2.51, "levels": [{"charges": "+2/+1", "above_valence_edge_in_hse06_ev": 1.47, "below_conduction_edge_in_hse06_ev": 2.25, "above_valence_edge_in_r2scan_ev": 0.32}, {"charges": "+1/0", "above_valence_edge_in_hse06_ev": 0.73, "below_conduction_edge_in_hse06_ev": 2.99, "above_valence_edge_in_r2scan_ev": -0.02}, {"charges": "+2/0", "above_valence_edge_in_hse06_ev": 1.1, "below_conduction_edge_in_hse06_ev": 2.62, "above_valence_edge_in_r2scan_ev": 0.15}], "vertical_levels": [{"from_charge": "+1", "to_charge": "0", "above_valence_edge_in_hse06_ev": 2.29, "below_conduction_edge_in_hse06_ev": 1.43}], "u_by_charge_in_hse06_ev": {"+1": -0.73}, "states_in_hse06": [{"charge": "+2", "unpaired_electrons": 0, "carriers": "bound", "lowest_of_the_charges_tried_at_fermi_levels": "below 1.10 eV", "correction_included_in_hse06_ev": 0.57, "new_bonds_between_anions": ["O52–O87 at 1.47 Å"], "trapped_pairs": [{"what": "two holes, in a new bond", "mainly_on": [{"atom": "O52", "bonds": "O at 1.47, Ga at 1.94, Ga at 2.07 Å"}, {"atom": "O87", "bonds": "O at 1.47, Ga at 1.82 Å"}]}], "other_minima": [{"uncorrected_energy_over_this_in_hse06_ev": 0.84, "unpaired_electrons": 0}], "unpaired_electrons_tried_in_either_method": [0], "starts": {"HSE06": 2, "r²SCAN": 17}, "largest_force_ev_per_angstrom": 0.009, "relaxed_positions_of_atoms_that_moved_over_0.15_angstrom": {"Ga10": [8.61, 2.46, 1.94], "Ga13": [4.97, 5.82, 9.61], "Ga16": [7.64, 4.21, 7.75], "Ga17": [3.5, 9.49, 5.94], "Ga18": [5.49, 7.29, 6.81], "Ga28": [2.19, 5.37, 9.43], "Ga31": [3.08, 3.57, 7.33], "Ga37": [10.87, 3.27, 7.71], "Ga38": [7.64, 4.67, 4.43], "O45": [6.5, 4.76, 9.28], "O52": [7.71, 6.17, 7.06], "O57": [4.04, 7.57, 5.79], "O62": [1.37, 2.85, 6.19], "O67": [3.15, 4.87, 6.0], "O69": [0.88, 4.47, 3.67], "O71": [5.6, 6.23, 0.65], "O73": [7.49, 3.61, 5.97], "O87": [6.56, 5.97, 6.16], "O94": [3.75, 4.65, 8.72], "O96": [7.36, 2.52, 8.55], "O101": [7.84, 3.08, 3.49], "O104": [1.53, 3.48, 8.65]}}, {"charge": "+1", "unpaired_electrons": 1, "carriers": "bound", "correction_included_in_hse06_ev": 0.17, "atoms_with_most_spin": [{"atom": "O45", "spin": 0.74, "bonds": "Ga at 1.86, Ga at 1.90 Å"}, {"atom": "O71", "spin": 0.19, "bonds": "Ga at 1.85, Ga at 1.85, Ga at 2.03 Å"}], "other_minima": [{"uncorrected_energy_over_this_in_hse06_ev": 0.1, "unpaired_electrons": 1}, {"uncorrected_energy_over_this_in_hse06_ev": 0.19, "unpaired_electrons": 1}, {"uncorrected_energy_over_this_in_hse06_ev": 0.37, "unpaired_electrons": 1}], "unpaired_electrons_tried_in_either_method": [1], "starts": {"HSE06": 6, "r²SCAN": 10}, "largest_force_ev_per_angstrom": 0.024, "relaxed_positions_of_atoms_that_moved_over_0.15_angstrom": {"Ga4": [6.2, 3.26, 10.75], "Ga16": [7.55, 4.43, 7.37], "O45": [6.4, 4.89, 9.86], "O71": [5.58, 6.23, 0.78], "O87": [5.73, 5.0, 7.17]}}, {"charge": "0", "unpaired_electrons": 0, "lowest_of_the_charges_tried_at_fermi_levels": "above 1.10 eV", "unpaired_electrons_tried_in_either_method": [0], "starts": {"HSE06": 2, "r²SCAN": 3}, "largest_force_ev_per_angstrom": 0.033}]}